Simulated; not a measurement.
{"formula": "Co3Ir", "space_group": "Pmmn", "property": "plasma frequency and Fermi velocity", "method": {"name": "r²SCAN", "program": "The DFT code and BoltzTraP2 26.3.1", "known_error": "In our tests on 28 metals, its plasma frequencies missed the measured ones by 13% in the median and were mostly too high, most of all in the magnets Fe and FeSn, at 1.7 and 2.6 times the measured."}, "notes": ["BoltzTraP2 interpolated the bands from 888 irreducible k-points. The sums over the Fermi surface are at 300 K, without spin–orbit coupling. The plasma frequency is Drude's, unscreened. All electrons are taken to have one mean free path λ, which isn't calculated. Correlations that make electrons heavier are left out.", "These are the figures of the magnetic order that is given, and can change much with that order.", "The remaining notes are on the crystal's structure and ground state.", "r²SCAN puts the magnetic metals Cr, Fe and Co too low in energy beside many of their compounds, so one that has been made can seem unstable, most of all where that element is among its competing phases.", "The magnetic orders were compared without spin–orbit coupling, which is strong on Ir, and can change which is lowest.", "r²SCAN can give a metal moments that are too large, or that the real one lacks, and can choose the wrong order."], "values": {"plasma_frequency_eV": 5.16, "rms_fermi_velocity_1e5_m_per_s": 4.02, "resistivity_times_mean_free_path_1e-16_ohm_m2": 8.78, "lowest_plasma_frequency_eV": 4.78, "highest_plasma_frequency_eV": 5.66, "resistivity_times_mean_free_path_along_best_axis_1e-16_ohm_m2": 6.75, "resistivity_times_mean_free_path_along_worst_axis_1e-16_ohm_m2": 10.7, "spin_polarisation_of_current_percent": 29}, "structure": {"origin_choice": 2, "cell": {"a": 4.127, "b": 5.147, "c": 4.437}, "sites": [["Co", "2a", 0.25, 0.25, 0.1783], ["Co", "4e", 0.25, 0.4989, 0.6631], ["Ir", "2b", 0.25, 0.75, 0.165]], "relaxed_in": "r²SCAN", "starting_structure": "a calculated one from the Alexandria database"}, "ground_state": {"method": "r²SCAN", "program": "dft", "energy_above_hull_meV_per_atom": 19, "magnetic_order": "ferromagnetic"}, "notes_on_the_results": {"notes": ["The plasma frequency is 5.66 eV along a, 5.00 along b and 4.78 along c, with a root mean square of 5.16.", "The resistivity times λ is 6.75 × 10⁻¹⁶ Ω m² along a, 9.97 along b and 10.7 along c, with a harmonic mean of 8.78.", "The mean plasma frequency is 4.14 eV for the majority spin and 3.07 eV for the minority spin, which add in squares. In these sums the two spins have 0.16 and 0.58 states per eV and atom, with root-mean-square velocities of 6.92 and 2.71 × 10⁵ m/s. With one relaxation time, the current's spin polarisation is 29%, in favour of the majority spin."]}, "run_times": {"this_property": ["r²SCAN single point with band energies, 6 runs (8 atoms, 896 k-points, spin-polarised): from 19 s (bands at 144 k-points) to 29 s (bands at 320 k-points) on 16 vCPUs (AMD EPYC), summing to 2.2 min.", "BoltzTraP2, band interpolation and Boltzmann transport, 3 runs (8 atoms): from 17 s (17 bands, 144 irreducible k-points) to 28 s (20 bands, 888 irreducible k-points) on 4 vCPUs (AMD EPYC), summing to 69 s.", "Together these used 40 vCPU-minutes."]}}